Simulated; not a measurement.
{"formula": "ScFe5Ga7", "space_group": "Imm2", "property": "electric field gradients and quadrupole couplings", "method": {"name": "r²SCAN", "program": "dft", "known_error": "In our tests on 74 crystals, none a known magnet or with a U, 83 quadrupole couplings lay typically 10% from the measured ones, but small ones can be far off, and in four salts with nearly degenerate d orbitals Fe's Mössbauer splittings were mostly 1.6 to 3 times too large."}, "notes": ["The gradients are for atoms at rest. Vzz is the tensor's principal value of largest size. A coupling is the size of eQVzz/h, for the isotope's tabulated quadrupole moment Q (Stone, IAEA, INDC(NDS)-0833, 2021). A site's number counts its element's sites in the structure's order.", "The gradients are those of the magnetic state, whose order, uneven filling of the orbitals or slight distortion can give a site a gradient or an asymmetry that the structure's symmetry forbids. Where it makes a site's atoms differ, the largest is given. An NQR line leaves out the hyperfine field of that order, which would split it.", "The remaining notes are on the crystal's structure and ground state.", "r²SCAN puts the magnetic metals Cr, Fe and Co too low in energy beside many of their compounds, so one that has been made can seem unstable, most of all where that element is among its competing phases.", "r²SCAN can give a metal moments that are too large, or that the real one lacks, and can choose the wrong order."], "caution": "Some of these results are doubtful; see the notes after them.", "values": {"sites": {"Sc": {"Vzz_1e21_V_per_m2": 1.46, "asymmetry": 0.43, "isotope": "45Sc", "quadrupole_coupling_size_MHz": 7.77, "highest_NQR_line_MHz": 1.63}, "Fe1": {"Vzz_1e21_V_per_m2": -7.03, "asymmetry": 0.3}, "Fe2": {"Vzz_1e21_V_per_m2": -3.84, "asymmetry": 0.53}, "Ga1": {"Vzz_1e21_V_per_m2": -7.82, "asymmetry": 0.08, "Vzz_axis": "along b", "isotope": "69Ga", "quadrupole_coupling_size_MHz": 32.3, "highest_NQR_line_MHz": 16.2}, "Ga2": {"Vzz_1e21_V_per_m2": 6.75, "asymmetry": 0.63, "Vzz_axis": "along c (towards a neighbouring Sc)", "isotope": "69Ga", "quadrupole_coupling_size_MHz": 27.9, "highest_NQR_line_MHz": 14.9}, "Ga3": {"Vzz_1e21_V_per_m2": 8.71, "asymmetry": 0.89, "Vzz_axis": "along c", "isotope": "69Ga", "quadrupole_coupling_size_MHz": 36.0, "highest_NQR_line_MHz": 20.2}, "Ga4": {"Vzz_1e21_V_per_m2": -9.24, "asymmetry": 0.97, "Vzz_axis": "at 35° to its shortest bond (to Fe)", "isotope": "69Ga", "quadrupole_coupling_size_MHz": 38.2, "highest_NQR_line_MHz": 21.9}, "Ga5": {"Vzz_1e21_V_per_m2": -9.6, "asymmetry": 0.46, "Vzz_axis": "at 41° to its shortest bond (to Fe)", "isotope": "69Ga", "quadrupole_coupling_size_MHz": 39.7, "highest_NQR_line_MHz": 20.5}}}, "structure": {"cell": {"a": 5.025, "b": 8.567, "c": 8.569}, "sites": [["Sc", "2a", 0, 0, 0], ["Fe", "2b", 0, 0.5, 0.2633], ["Fe", "8e", 0.2479, 0.2505, 0.7543], ["Ga", "2a", 0, 0, 0.3375], ["Ga", "2a", 0, 0, 0.6756], ["Ga", "2b", 0, 0.5, 0.7343], ["Ga", "4d", 0, 0.3012, 0.4978], ["Ga", "4d", 0, 0.3359, 0.0107]], "relaxed_in": "r²SCAN", "starting_structure": "a calculated one from the Alexandria database"}, "ground_state": {"method": "r²SCAN", "program": "dft", "energy_above_hull_meV_per_atom": 12, "magnetic_order": "ferromagnetic"}, "notes_on_the_results": {"notes": ["By Löwdin's projections, Ga3's p orbital along the axis of Vzz holds 0.70 electrons, and the two across it 0.88 each on average; Ga4's p orbital along the axis of Vzz holds 0.95 electrons, and the two across it 0.76 each on average; Ga5's p orbital along the axis of Vzz holds 0.95 electrons, and the two across it 0.70 each on average. These counts move charge from anions to cations, so they compare only between sites with like neighbours, and to about 0.03 electron. In our tests such counts followed large changes of a gradient, but not always those of about 10%.", "At Sc, Fe1 and Fe2, a coarser mesh of k-points may change the gradient by up to a quarter, or by 0.04 × 10²¹ V/m² where it is small.", "Where the asymmetry is near 1, Vzz's sign and axis say little."]}, "run_times": {"this_property": ["r²SCAN single point with electric field gradients, 2 runs (13 atoms, spin-polarised): 60 s (500 k-points) and 2.7 min (1,215 k-points) on 16 vCPUs.", "r²SCAN single point (13 atoms, 576 k-points, spin-polarised): 2.0 min on 16 vCPUs (AMD EPYC).", "Together these used 93 vCPU-minutes."]}}